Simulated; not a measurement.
{"title": "AsH₂C(CH₃)₃(g) + CH₃* → AsHC(CH₃)₃* + CH₄(g), at a surface In atom on InP(111)A-2×2", "sort": "exchange with a surface group", "process": "epitaxy on InP from the vapour, or its doping, pretreatment or contamination", "equation": "AsH₂C(CH₃)₃(g) + CH₃* → AsHC(CH₃)₃* + CH₄(g)", "surface": "InP(111)A-2×2: one In vacancy in each 2×2 unit. It is clean but for the reacting site. The site is two bonded surface atoms (In and P), of which the first bears CH₃ and the second H. The step takes place at the first of those two atoms. In the equation, * marks a group on the surface.", "molecules": ["tert-butylarsine"], "series": [{"series": "exchange with a surface group, as the face changes (reaction: AsH₂C(CH₃)₃(g) + CH₃* → AsHC(CH₃)₃* + CH₄(g); crystal: InP; cover of the other sites: none; other atom's group: H; at a surface In atom)", "what_changes": "the face", "here": "(111)A-2×2"}, {"series": "exchange with a surface group, as the reaction changes (crystal: InP; face: (111)A-2×2; cover of the other sites: none; other atom's group: H; at a surface In atom)", "what_changes": "the reaction", "here": "AsH₂C(CH₃)₃(g) + CH₃* → AsHC(CH₃)₃* + CH₄(g)"}, {"series": "exchange with a surface group, as the crystal changes (reaction: AsH₂C(CH₃)₃(g) + CH₃* → AsHC(CH₃)₃* + CH₄(g); face: (111)A-2×2; cover of the other sites: none; other atom's group: H)", "what_changes": "the crystal", "here": "InP, at a surface In atom"}], "method": {"slab": "The slab has 8 atomic layers, and was built at the bulk's r²SCAN+rVV10 lattice constants. Its lowest two layers are held, as is the underside's ending of H on three dangling bonds in four. The top's reconstruction and cover were chosen, and weren't tested against others. For this record DFT relaxed all but the 33 held atoms of the slab's 107 (In₄₅P₄₈CH₁₃), in a periodic cell of 14.42 by 14.42 Å at 60° (1.80 nm²) that is 30 Å high.", "dft": "Plane-wave PAW DFT in our DFT code, with a cutoff of 510 eV (around which the plane waves fade out), a 2×2 mesh of k-points shifted from Γ by 0.5 and 0.5 of a step, Gaussian smearing of 0.02 eV and a dipole correction. Each gas is one molecule in a box, at the same cutoff. Structures were converged on r²SCAN+rVV10's own forces, to 0.03 eV/Å unless a doubt says otherwise, by our optimiser, in which a learned potential only chooses the next point. Each energy is then a single point with a search for lower electronic states, magnetic ones included. The values in HSE06-D3(BJ), rev-vdW-DF2, RPBE and ωB97M-V are such single points on r²SCAN+rVV10's structures, and not those methods' own minima or saddles. RPBE has no dispersion term, so can put a state that dispersion binds, as it does a large adsorbed molecule, far too high.", "search": "Paths were searched with the potential PET-MAD (PET-MAD-S 1.6, learned from r²SCAN without spin), with D3(BJ) added. From 3 choices of reacting atoms it relaxed 112 poses with the bonds half made, tried to climb from 16 of them to saddles, and drove the bonds from 10 other starts, and found 12 paths, repeats included. A first search, which drew the gas to the group's own site, gave a higher path. This one drew it to the bare atoms beside that site. 3 of the lowest paths were then tried in DFT. The record gives one that runs downhill from the gas if there is one, and otherwise the lowest, preferring those without side reactions. Each saddle has a negative curvature in DFT, and was followed down on both sides. A lower path, or another reaction altogether, may exist. Any barrier between the gas and the path's start wasn't searched for in DFT.", "zero_point_terms": "They are harmonic, from the vibrations of 16 atoms at and around the reacting bonds, with all the others held. Each is for r²SCAN+rVV10's own states, and needn't suit a method whose value is between others. None is given for a value whose free molecule isn't wholly among those atoms.", "warnings": "The optimiser's points go through the program's interface for dynamics, which can warn of a trajectory's energy whenever the search jumps to an unrelated structure. A real change of electronic state at a given structure shows against its single point, and is then listed as a doubt."}, "known_errors": ["This sort of step hasn't been checked against measurements. Where 17 of our saddles' energies from the gas were set against experiments, mostly for small molecules on silicon and metals, r²SCAN+rVV10 was off by 0.38 eV on average (70% of their mean size), and too low in 16. On the same structures the error was 0.30 eV (55%) in rev-vdW-DF2, 0.28 eV (51%) in RPBE.", "In 94 random steps of this kind, a second search with two to four times the tries found a path more than 0.1 eV lower, or one with no barrier, in 6, where barriers averaged 1.0 eV. Six slower ones hadn't ended, and neither search can find a mechanism that wasn't among its routes.", "On our structures, mostly of non-metals, VASP's single points repeated 133 of r²SCAN+rVV10's barriers to 0.008 eV on average (1% of their mean size), and 159 reaction energies to 0.012 eV (1%). A finer k-mesh moved such values by under 0.01 eV on average (under 1%), and by 0.17 eV at most.", "Energies are electronic ones, extrapolated to no smearing, with no zero-point, thermal or entropy terms and no spin–orbit coupling. They hold for this slab and coverage, and the slab's size wasn't varied for this case."], "reacting_bonds": {"site_and_mechanism": "the molecule's H atom bonds to the surface group's C atom, and the rest of the molecule stays on the surface", "bonds_to_form": ["H122–C104"], "bonds_to_break": ["As108–H122", "In4–C104"], "pairs_that_the_search_drew_together": ["As108–In3"]}, "outcome": "One saddle was found on the path.", "values": [{"quantity": "barrier", "definition": "The energy of the saddle less that of the path's start.", "eV": {"r²SCAN+rVV10": 0.9, "HSE06-D3(BJ)": 0.95, "rev-vdW-DF2": 0.9, "RPBE": 1.04, "ωB97M-V": 1.16}, "agreement": "The slab's 4 methods with dispersion span 0.26 eV, or 29% of r²SCAN+rVV10's value.", "zero_point_term_to_add_eV": {"r²SCAN+rVV10": -0.07}}, {"quantity": "saddle's energy from the gas", "definition": "The energy of the saddle less that of the reactants apart. It's negative where the saddle lies below the gas's level.", "eV": {"r²SCAN+rVV10": 0.06, "HSE06-D3(BJ)": -0.08, "rev-vdW-DF2": 0.2, "RPBE": 1.02, "ωB97M-V": 0.27}, "agreement": "The slab's 4 methods with dispersion disagree on the sign, and span 0.35 eV. RPBE, without dispersion, has the same sign as r²SCAN+rVV10."}, {"quantity": "reverse barrier", "definition": "The energy of the saddle less that of the path's end.", "eV": {"r²SCAN+rVV10": 1.51, "HSE06-D3(BJ)": 1.53, "rev-vdW-DF2": 1.55, "RPBE": 1.74, "ωB97M-V": 1.72}, "agreement": "The slab's 4 methods with dispersion span 0.21 eV, or 14% of r²SCAN+rVV10's value.", "zero_point_term_to_add_eV": {"r²SCAN+rVV10": -0.14}}, {"quantity": "adsorption energy", "definition": "The energy of the path's start less that of the reactants apart. It's negative where the gas binds, before it reacts. Only places near the reacting sites were searched.", "eV": {"r²SCAN+rVV10": -0.84, "HSE06-D3(BJ)": -1.04, "rev-vdW-DF2": -0.7, "RPBE": -0.02, "ωB97M-V": -0.89}, "agreement": "The slab's 4 methods with dispersion agree on the sign, and span 0.34 eV, or 40% of r²SCAN+rVV10's value."}, {"quantity": "reaction energy", "definition": "The energy of the products apart less that of the reactants apart. It's negative where the step releases energy. The surface after was relaxed from this path's end, and may not be in its lowest form.", "eV": {"r²SCAN+rVV10": -1.24, "HSE06-D3(BJ)": -1.38, "rev-vdW-DF2": -1.2, "RPBE": -0.83, "ωB97M-V": -1.22}, "agreement": "The slab's 4 methods with dispersion agree on the sign, and span 0.18 eV, or 15% of r²SCAN+rVV10's value. RPBE, without dispersion, has the same sign as r²SCAN+rVV10."}, {"quantity": "reaction energy before anything leaves", "definition": "The energy of the path's end less that of the reactants apart.", "eV": {"r²SCAN+rVV10": -1.45, "HSE06-D3(BJ)": -1.61, "rev-vdW-DF2": -1.35, "RPBE": -0.71, "ωB97M-V": -1.46}, "agreement": "The slab's 4 methods with dispersion agree on the sign, and span 0.26 eV, or 18% of r²SCAN+rVV10's value. RPBE, without dispersion, has the same sign as r²SCAN+rVV10."}, {"quantity": "desorption energy of what leaves", "definition": "The energy of the products apart less that of the path's end. It includes the surface's relaxation afterwards, and no barrier to it was searched for.", "eV": {"r²SCAN+rVV10": 0.2, "HSE06-D3(BJ)": 0.23, "rev-vdW-DF2": 0.15, "RPBE": -0.12, "ωB97M-V": 0.23}, "agreement": "The slab's 4 methods with dispersion agree on the sign, and span 0.08 eV, or 40% of r²SCAN+rVV10's value. RPBE, without dispersion, has the opposite sign to r²SCAN+rVV10.", "zero_point_term_to_add_eV": {"r²SCAN+rVV10": -0.04}}], "rate_constants": {"about": "log₁₀ of rates in s⁻¹ over one saddle at one site, by harmonic transition-state theory. Each takes its method's energies, and r²SCAN+rVV10's quantum vibrations of the atoms that the zero-point terms cover, with those under 50 cm⁻¹ raised to that. The spread is that of the methods with dispersion. It isn't the whole error, since tunnelling, other paths, anharmonic motion and the other atoms' entropy are left out. None is given where a barrier is too low for the theory, or from a molecule that the method binds by under 3kT. They haven't been checked against measurements, and aren't rates of growth or etching.", "tables": [{"of": "From the path's start over the saddle. The molecule can desorb instead, so this doesn't rank gases by how readily they react.", "rates": [{"celsius": 400, "log10_per_second": {"r²SCAN+rVV10": 5.9, "HSE06-D3(BJ)": 5.5, "rev-vdW-DF2": 5.9, "RPBE": null, "ωB97M-V": 4.0}, "spread_in_decades": 1.9}, {"celsius": 550, "log10_per_second": {"r²SCAN+rVV10": 7.1, "HSE06-D3(BJ)": 6.7, "rev-vdW-DF2": 7.1, "RPBE": null, "ωB97M-V": 5.5}, "spread_in_decades": 1.6}, {"celsius": 700, "log10_per_second": {"r²SCAN+rVV10": 7.9, "HSE06-D3(BJ)": 7.6, "rev-vdW-DF2": 7.9, "RPBE": null, "ωB97M-V": 6.5}, "spread_in_decades": 1.4}]}, {"of": "Backwards from the path's end over the saddle. The molecule can desorb instead, so this doesn't rank gases by how readily they react.", "rates": [{"celsius": 400, "log10_per_second": {"r²SCAN+rVV10": null, "HSE06-D3(BJ)": 0.7, "rev-vdW-DF2": null, "RPBE": null, "ωB97M-V": -0.8}}]}]}, "notes": ["A separate search over sites and conformers found no product of this equation alone that lies more than 0.05 eV below this path's."], "states": {"about": "All of these are r²SCAN+rVV10's, unless a key names another method. An atom's number is its place in the cell, and a bonded neighbour is any atom within about 1.3 times the sum of the covalent radii, which at a saddle can be a mere contact. Energies count from the surface before the step, with any arriving gas far away. An imaginary wavenumber is from DFT's curvature along a direction that the optimiser's model gave, so its size is a lower limit. Stiff vibrations are the harmonic ones above 1300 cm⁻¹, of the atoms around the reacting bonds alone. A slab's gap and edges are those of the whole thin slab at its k-points, surface states and underside included, so they aren't the material's own. Those points omit Γ, so they can overstate even the slab's gap, and serve only to compare states. Where a molecule has no bound empty level, its LUMO is a state of its box. The dipole is the whole cell's, and is positive where its positive end is on top.", "in_order": [{"state": "the surface before the step", "is": "a minimum", "lengths_Å": {"In4–C104": 2.17}, "stiff_vibrations_per_cm": [1448, 1450, 2361, 3029, 3119, 3127], "bonded_neighbours_Å": {"In3": "P15 2.48, P13 2.51, P10 2.53", "In4": "C104 2.17, P17 2.55, P14 2.61, P13 2.63", "C104": "H105 1.09, H106 1.09, H107 1.09, In4 2.17"}, "bader_charges_e": {"In3": 0.86, "In4": 1.05, "C104": -0.36}, "gap_eV": {"r²SCAN+rVV10": 1.5, "HSE06-D3(BJ)": 1.9}, "band_edges_from_the_vacuum_eV": {"r²SCAN+rVV10": {"highest_filled": -4.58, "lowest_empty": -3.07}, "HSE06-D3(BJ)": {"highest_filled": -4.78, "lowest_empty": -2.88}}, "dipole_e_Å": 0.08}, {"state": "the arriving gas", "is": "a molecule of AsC₄H₁₁", "lengths_Å": {"As108–H122": 1.52}, "stiff_vibrations_per_cm": [2159, 2173], "bonded_neighbours_Å": {"As108": "H123 1.52, H122 1.52, C109 2.01", "H122": "As108 1.52"}, "bader_charges_e": {"As108": 0.73, "H122": -0.27}, "homo_lumo_gap_eV": {"r²SCAN+rVV10": 5.76, "HSE06-D3(BJ)": 5.99}}, {"state": "the path's start", "is": "a minimum", "energy_eV": -0.84, "lengths_Å": {"H122–C104": 3.22, "As108–H122": 1.51, "In4–C104": 2.19, "As108–In3": 2.83}, "stiff_vibrations_per_cm": [1448, 1450, 2207, 2231, 2370, 3023, 3112, 3115], "bonded_neighbours_Å": {"In3": "P15 2.51, P13 2.53, P10 2.55, As108 2.83", "In4": "C104 2.19, P17 2.55, P13 2.61, P14 2.61", "C104": "H106 1.09, H105 1.09, H107 1.09, In4 2.19", "As108": "H122 1.51, H123 1.51, C109 1.99, In3 2.83", "H122": "As108 1.51"}, "bader_charges_e": {"In3": 0.9, "In4": 1.04, "C104": -0.36, "As108": 0.71, "H122": -0.22, "sum over the atoms from the gas": 0.14}, "gap_eV": {"r²SCAN+rVV10": 1.51, "HSE06-D3(BJ)": 1.91}, "dipole_e_Å": 0.71}, {"state": "the saddle", "is": "a saddle", "energy_eV": 0.06, "lengths_Å": {"H122–C104": 1.5, "As108–H122": 1.8, "In4–C104": 2.39, "As108–In3": 2.68}, "angles_deg": {"As108–H122–C104": 161, "In4–C104–H122": 75}, "imaginary_wavenumber_per_cm": 1141, "stiff_vibrations_per_cm": [1312, 1438, 1475, 2176, 2377, 2935, 3046, 3116], "bonded_neighbours_Å": {"In3": "P15 2.52, P10 2.57, P13 2.58, As108 2.68", "In4": "C104 2.39, P17 2.52, P13 2.55, P14 2.59", "C104": "H105 1.09, H106 1.09, H107 1.10, In4 2.39", "As108": "H123 1.51, H122 1.80, C109 2.00, In3 2.68", "H122": "As108 1.80"}, "bader_charges_e": {"In3": 0.9, "In4": 1.03, "C104": -0.4, "As108": 0.29, "H122": 0.14}, "gap_eV": {"r²SCAN+rVV10": 1.51, "HSE06-D3(BJ)": 1.91}, "dipole_e_Å": 0.51}, {"state": "the path's end", "is": "a minimum", "energy_eV": -1.45, "lengths_Å": {"H122–C104": 1.09, "As108–H122": 3.21, "In4–C104": 3.22, "As108–In3": 2.63}, "bonded_neighbours_Å": {"In3": "P15 2.55, P10 2.61, P13 2.63, As108 2.63", "In4": "P17 2.48, P13 2.52, P14 2.53", "C104": "H106 1.09, H107 1.09, H105 1.09, H122 1.09", "As108": "H123 1.52, C109 2.02, In3 2.63", "H122": "C104 1.09"}, "bader_charges_e": {"In3": 0.87, "In4": 0.9, "C104": -0.03, "As108": 0.22, "H122": 0.0}, "gap_eV": {"r²SCAN+rVV10": 1.5, "HSE06-D3(BJ)": 1.9}, "dipole_e_Å": 0.12}, {"state": "the surface after the step", "is": "a minimum", "lengths_Å": {"As108–In3": 2.63}, "stiff_vibrations_per_cm": [2142, 2361], "bonded_neighbours_Å": {"In3": "P15 2.55, P10 2.61, P13 2.63, As108 2.63", "In4": "P17 2.48, P13 2.51, P14 2.53", "As108": "H123 1.52, C109 2.02, In3 2.63"}, "bader_charges_e": {"In3": 0.87, "In4": 0.87, "As108": 0.22}, "gap_eV": {"r²SCAN+rVV10": 1.48, "HSE06-D3(BJ)": 1.89}, "band_edges_from_the_vacuum_eV": {"r²SCAN+rVV10": {"highest_filled": -4.63, "lowest_empty": -3.14}, "HSE06-D3(BJ)": {"highest_filled": -4.85, "lowest_empty": -2.96}}, "dipole_e_Å": 0.03}, {"state": "the leaving gas", "is": "a molecule of CH₄", "lengths_Å": {"H122–C104": 1.09}, "bonded_neighbours_Å": {"C104": "H107 1.09, H106 1.09, H105 1.09, H122 1.09", "H122": "C104 1.09"}, "bader_charges_e": {"C104": 0.02, "H122": -0.01}, "homo_lumo_gap_eV": {"r²SCAN+rVV10": 9.74, "HSE06-D3(BJ)": 10.18}}]}, "structures": {"about": "Positions in Å of the reacting groups and the atoms that hold them, with the vacuum along +z. The slab is periodic in its plane, so two bonded atoms may be printed a cell apart. The minima and saddles are r²SCAN+rVV10's.", "the path's start": "In3 13.33 2.19 18.02; In4 9.62 4.34 18.52; P10 14.45 -0.07 17.59; P13 10.84 2.24 17.55; P14 7.18 4.16 17.60; P15 14.77 4.21 17.71; P17 10.67 6.53 17.75; C104 9.43 4.10 20.69; H105 9.16 3.07 20.93; H106 10.37 4.36 21.19; H107 8.65 4.77 21.05; As108 13.20 2.08 20.84; C109 12.45 0.52 21.83; C110 13.42 -0.63 21.64; H111 13.00 -1.54 22.10; H112 13.61 -0.84 20.59; H113 14.39 -0.44 22.12; C114 12.28 0.88 23.30; H115 11.89 0.00 23.84; H116 13.23 1.15 23.76; H117 11.58 1.70 23.44; C118 11.10 0.21 21.18; H119 10.65 -0.65 21.70; H120 10.41 1.05 21.25; H121 11.20 -0.07 20.13; H122 12.43 3.21 21.47; H123 14.49 2.30 21.60", "the saddle": "In3 13.33 2.20 18.23; In4 9.69 4.29 18.28; P10 14.45 -0.05 17.65; P13 10.87 2.19 17.45; P14 7.18 4.16 17.62; P15 14.78 4.20 17.70; P17 10.70 6.54 17.75; C104 9.47 4.32 20.66; H105 9.09 3.47 21.22; H106 10.02 4.99 21.31; H107 8.58 4.90 20.36; As108 12.28 2.68 20.64; C109 11.76 1.09 21.74; C110 12.96 0.16 21.86; H111 12.68 -0.71 22.46; H112 13.29 -0.19 20.89; H113 13.80 0.65 22.36; C114 11.30 1.58 23.11; H115 10.98 0.72 23.71; H116 12.11 2.08 23.64; H117 10.46 2.27 23.03; C118 10.62 0.39 21.01; H119 10.29 -0.48 21.59; H120 9.75 1.05 20.87; H121 10.92 0.03 20.02; H122 10.77 3.64 20.39; H123 13.20 3.38 21.61", "the path's end": "In3 13.37 2.17 18.53; In4 9.64 4.32 17.85; P10 14.43 -0.02 17.60; P13 10.93 2.18 17.55; P14 7.13 4.16 17.60; P15 14.74 4.17 17.73; P17 10.68 6.57 17.71; C104 9.30 4.22 21.04; H105 8.60 3.46 20.71; H106 9.33 4.24 22.13; H107 9.00 5.20 20.68; As108 13.07 2.42 21.12; C109 12.42 0.61 21.76; C110 13.39 -0.52 21.43; H111 12.98 -1.47 21.79; H112 13.55 -0.60 20.35; H113 14.36 -0.37 21.90; C114 12.26 0.73 23.28; H115 11.89 -0.22 23.69; H116 13.21 0.96 23.76; H117 11.55 1.52 23.55; C118 11.06 0.35 21.12; H119 10.61 -0.55 21.55; H120 10.37 1.18 21.28; H121 11.15 0.19 20.04; H122 10.31 3.98 20.69; H123 14.55 2.16 21.39"}, "run_times": ["relaxations with the learned potential PET-MAD and D3(BJ) (107 atoms): 77 s on 8 vCPUs (AMD EPYC).", "search for the step's paths with the learned potential PET-MAD and D3(BJ), 2 runs (123 atoms): 1,148 to 4,517 s each on 16 vCPUs (AMD EPYC, Intel Xeon).", "r²SCAN+rVV10 relaxation in our DFT code, with the learned potential PET-MAD choosing the steps, 13 runs (107 to 123 atoms): 85 to 570 s each on 16 vCPUs (AMD EPYC, Intel Xeon).", "r²SCAN+rVV10 single point in our DFT code, with a search for lower electronic states, 19 runs (107 to 123 atoms): 170 to 821 s each on 16 vCPUs (AMD EPYC, AMD EPYC 9755, Intel Xeon, Intel Xeon 6975P-C).", "r²SCAN+rVV10 relaxation of a molecule in our DFT code, with the learned potential PET-MAD choosing the steps, 3 runs (5 to 16 atoms): 16 to 36 s each on 8 vCPUs (AMD EPYC, Intel Xeon).", "r²SCAN+rVV10 single point of a molecule in our DFT code, with a search for lower electronic states, 3 runs (5 to 16 atoms): 12 to 24 s each on 8 vCPUs (AMD EPYC, AMD EPYC 9755).", "r²SCAN+rVV10 search for saddles and their ends in our DFT code, with the learned potential PET-MAD choosing the steps, 2 runs (123 atoms): 2,002 to 3,476 s each on 16 vCPUs (AMD EPYC, Intel Xeon).", "rev-vdW-DF2 single point of a molecule in our DFT code, with a search for lower electronic states, 3 runs (5 to 16 atoms): 10 to 18 s each on 8 vCPUs (AMD EPYC, AMD EPYC 9755).", "RPBE single point of a molecule in our DFT code, with a search for lower electronic states, 3 runs (5 to 16 atoms): 6 to 15 s each on 8 vCPUs (AMD EPYC, AMD EPYC 9755).", "HSE06-D3(BJ) single point of a molecule in our DFT code, with a search for lower electronic states, 3 runs (5 to 16 atoms): 10 to 27 s each on 8 vCPUs (AMD EPYC, AMD EPYC 9755).", "ωB97M-V single point of a molecule in our DFT code, with a search for lower electronic states, 3 runs (5 to 16 atoms): 28 to 60 s each on 8 vCPUs (AMD EPYC, AMD EPYC 9755).", "rev-vdW-DF2 single point in our DFT code, with a search for lower electronic states (107 atoms): 288 s on 16 vCPUs (AMD EPYC 9755).", "RPBE single point in our DFT code, with a search for lower electronic states (107 atoms): 146 s on 16 vCPUs (AMD EPYC).", "HSE06-D3(BJ) single point in our DFT code, with a search for lower electronic states (107 atoms): 33 s on one H100.", "ωB97M-V single point in our DFT code, with a search for lower electronic states (107 atoms): 111 s on one H100.", "rev-vdW-DF2 single points on 4 structures in our DFT code, with a search for lower electronic states, 2 runs (123 atoms): 1,173 to 2,249 s each on 16 vCPUs (AMD EPYC 9755, Intel Xeon).", "RPBE single points on 4 structures in our DFT code, with a search for lower electronic states, 2 runs (123 atoms): 1,029 to 1,058 s each on 16 vCPUs (AMD EPYC 9755, Intel Xeon).", "HSE06-D3(BJ) single points on 4 structures in our DFT code, with a search for lower electronic states, 2 runs (123 atoms): 133 to 142 s each on one H100.", "ωB97M-V single points on 4 structures in our DFT code, with a search for lower electronic states, 2 runs (123 atoms): 481 to 483 s each on one H100.", "r²SCAN+rVV10 force constants by finite differences in our DFT code, 10 runs (107 to 123 atoms): 2,100 to 7,853 s each on 16 vCPUs (AMD EPYC, AMD EPYC 9755, Intel Xeon, Intel Xeon 6975P-C).", "r²SCAN+rVV10 force constants by finite differences in our DFT code, 3 runs (5 to 16 atoms): 45 to 74 s each on 8 vCPUs (AMD EPYC, AMD EPYC 9755).", "search for the lowest product with the learned potential PET-MAD and D3(BJ) (123 atoms): 225 s on 16 vCPUs (Intel Xeon)."]}